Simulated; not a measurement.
{"formula": "Zr3VSe6", "space_group": "R-3", "property": "band gap", "method": {"name": "HSE06, without phonons or spin–orbit coupling", "program": "dft", "known_error": "In our tests HSE06 left no gap in two magnets that are measured to have one of about 1 eV or more."}, "notes": ["The calculation keeps the crystal's symmetry, so it could miss a gap that needs orbitals or charges to order, or atoms to pair.", "The remaining notes are on the crystal's structure and ground state.", "Without a U, r²SCAN can turn an insulating sulfide or selenide with moments into a metal, as r²SCAN did GaV₄S₈ in our tests, though most such metals had no gap in HSE06 either.", "r²SCAN can give a metal moments that are too large, or that the real one lacks, and can choose the wrong order."], "values": {"band_gap_eV": 0.0}, "structure": {"cell": {"a": 6.476, "c": 18.942}, "sites": [["Zr", "3a", 0, 0, 0], ["Zr", "6c", 0, 0, 0.3304], ["V", "3b", 0, 0, 0.5], ["Se", "18f", 0.0017, 0.3382, 0.2465]], "relaxed_in": "r²SCAN", "starting_structure": "a guess, made by putting other elements into another crystal's structure, and relaxing or resizing it with learned potentials"}, "ground_state": {"method": "r²SCAN", "program": "dft", "energy_above_hull_meV_per_atom": 0, "band_gap_eV": 0.0, "magnetic_order": "antiferromagnetic"}, "run_times": {"this_property": ["HSE06 single point with band energies, 2 runs (20 atoms, 49 k-points, bands at 6 k-points, spin-polarised): 2.2 min each on 32 vCPUs (AMD EPYC).", "PBEsol+U single point, 2 runs (20 atoms, 16 k-points, spin-polarised): 13 to 19 s each on 4 vCPUs (AMD EPYC).", "PBEsol+U search for the lowest filling of the orbitals (20 atoms, 16 k-points, spin-polarised, light settings): 43 s on 4 vCPUs (AMD EPYC).", "Together these used 2.4 vCPU-hours."]}}